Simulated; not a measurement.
{"material": "amorphous Ge₃₇Te₃₉Se₂₄", "family": "selector and phase-change alloys", "design": {"base": "Ge", "second": "Te", "second_percent": 39, "third": "Se", "third_percent": 24, "fourth": null, "fourth_percent": 0}, "nominal_atomic_percent": {"Ge": 37.0, "Se": 24.0, "Te": 39.0}, "method": "A learned potential (a NEP) cooled 6 melts of about 100 atoms (starting temperature 1200 K) at 0.7 K/ps, under 0.3 GPa, and another, PET-MAD, annealed them. r²SCAN+rVV10 then relaxed each glass's atoms and volume at 0 K. The melts were cooled under a load, which was chosen to bring six trial glasses near their measured densities. So fast a quench leaves more disorder than a real glass has, and the composition may really crystallise or unmix. VASP then calculated the cells in r²SCAN+rVV10 at one k-point, without spin. A cell counts as relaxed if no force is over 0.15 eV/Å. A learned potential proposes how the ions follow a strain or a field, and directions in which it slides are pinned. That can leave one cell's modulus a fifth too high. The moduli are Voigt's averages, an upper bound. Neighbours are counted within 0.4 Å of the sum of their covalent radii but not across four-membered rings, and their means are over the atoms. The mean bond length averages each kind of bond's median. The formation energy is from the elements' crystals and molecules, whose runs had their own cutoff and k-meshes, with no correction. The electrons' responses are plain r²SCAN's. The spectrum is of independent electrons on a finer mesh, with the empty bands raised by HSE06's shift. Tauc's line is fitted where α is 100,000 to 400,000 per cm. The index is at 1550 nm, from that spectrum alone. The index leaves out the defects' absorption, below the Tauc gap or under 0.25 eV in r²SCAN. A nearly gapless cell's index can be a fifth from the others'.", "check_against_measurements": {"summary": "Against measurements on chalcogenide films and glasses, this method's mean error, and its root-mean-square error in a change, were: density 3% low and 4% (32 cases, and 1 with no value); Young's modulus 14% low and 20% (32 cases); index 7% high and 11% (18 cases); dielectric constant κ 4% high and 24% (8 cases, and 2 with no value); Tauc gap 22% low and 29% (27 cases). Over amorphous materials of all sorts, they were 1% high and 2% for 50 bond lengths, and 1% high and 13% for 53 coordination numbers. Between like materials the Tauc gap did no better than predicting no change. There were too few cases to judge dielectric constant κ. No formation energy or thermal conductivity was compared.", "properties": {"density": {"bar": "met", "least_change_taken_as_resolved": "10%"}, "Young's modulus": {"bar": "missed, with an error in a change of 20%, against a bar of 13% and 44% for predicting no change", "least_change_taken_as_resolved": "22%"}, "refractive index": {"bar": "missed, with an error in a change of 11%, against a bar of 3.5% and 22% for predicting no change", "least_change_taken_as_resolved": "13%"}, "mean bond length": {"bar": "missed, with an error in a change of 2.7% among films, against a bar of 2% and 22% for predicting no change", "least_change_taken_as_resolved": "4%"}, "mean coordination number": {"bar": "missed, with an error in a change of 13% (15% among films), against a bar of 10% and 69% for predicting no change", "least_change_taken_as_resolved": "17%"}}, "failed": {"Tauc gap, between like materials": "an error in a change of 29%, against a bar of 9% and 24% for predicting no change"}}, "remarks": ["Tauc's line is fitted to the cells' mean r²SCAN spectrum of independent electrons, raised by that much, where α is 100,000 to 400,000 cm⁻¹."], "density_g_per_cm3": {"mean": 5.022, "standard_error": 0.037, "cells": 6}, "youngs_modulus_gpa": {"mean": 21.892, "standard_error": 1.113, "cells": 6}, "refractive_index": {"mean": 3.707, "standard_error": 0.103, "cells": 4}, "static_dielectric_constant": {"mean": 16.956, "standard_error": 0.508, "cells": 2}, "tauc_gap_ev": {"mean": 0.716, "standard_error": 0.069, "cells": 4}, "mean_coordination": {"mean": 2.76, "standard_error": 0.023, "cells": 6}, "mean_bond_length_angstrom": {"mean": 2.561, "standard_error": 0.007, "cells": 6}, "formation_energy_ev_per_atom": {"mean": -0.038, "standard_error": 0.003, "cells": 6}, "reuss_lower_bound_on_youngs_modulus_gpa": 20.008, "neighbours": {"Ge": {"Ge": {"number": 0.351, "median_distance_angstrom": 2.505}, "Se": {"number": 1.369, "median_distance_angstrom": 2.405}, "Te": {"number": 1.964, "median_distance_angstrom": 2.647}}, "Se": {"Ge": {"number": 2.111, "median_distance_angstrom": 2.405}}, "Te": {"Ge": {"number": 1.863, "median_distance_angstrom": 2.647}, "Te": {"number": 0.402, "median_distance_angstrom": 2.814}}}, "spectrum": {"note": "Near and below the gap it includes the defect states that so fast a quench leaves.", "photon_energy_ev": [0.2, 0.7, 1.2, 1.7, 2.2, 2.7, 3.2, 3.7], "epsilon_2": [0.0, 0.565, 3.984, 7.101, 9.204, 10.544, 10.604, 10.838]}, "notes_on_the_results": {"remarks": ["Cell 2 gave no response to a field. Its ε∞ was very uneven or far too large, as a level in the gap can make it, and is left out.", "Cell 4 gave no response to a field. Its ε∞ was very uneven or far too large, as a level in the gap can make it, and is left out.", "HSE06's highest filled and lowest empty levels at Γ, which may be a defect's, lie 0.90, 0.88, 0.95, 0.75 eV apart in the cells. It puts the six levels on each side of the gap 0.37 eV further apart, on average, than r²SCAN does.", "The cells' own indices are 3.620, 3.951, 3.470, 3.778, and those cells' mean density is 5.008 g/cm³.", "These cells' mean spectrum absorbs at the index's wavelength (α is about 10,000 cm⁻¹), so that figure is the real part."]}, "run_times": ["melt and quench on a learned NEP in LAMMPS, and an anneal on PET-MAD-S 1.6, 6 runs (100 atoms): 980 to 1,042 s each on 4 vCPUs (AMD EPYC).", "r²SCAN+rVV10 relaxation in VASP, 6 runs (100 atoms): 340 to 2,039 s each on 16 vCPUs (AMD EPYC, Intel Xeon).", "r²SCAN response to a field in VASP, 4 runs (100 atoms): 2,174 to 3,282 s each on 16 vCPUs (AMD EPYC, Intel Xeon).", "r²SCAN+rVV10 force constants in VASP, 3 runs (100 atoms): 490 to 536 s each on 16 vCPUs (AMD EPYC, Intel Xeon).", "r²SCAN+rVV10 elastic constants in VASP, 6 runs (100 atoms): 859 to 1,523 s each on 16 vCPUs (AMD EPYC, Intel Xeon).", "HSE06 levels in VASP, 4 runs (100 atoms): 156 to 259 s each on 16 vCPUs (AMD EPYC).", "r²SCAN optical spectrum in VASP, 4 runs (100 atoms): 583 to 807 s each on 16 vCPUs (AMD EPYC).", "r²SCAN+rVV10 force constants in VASP, with no result: 373 s on 16 vCPUs (AMD EPYC)."]}